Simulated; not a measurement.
{"material": "amorphous SiO₂/largely crystalline HfO₂ with an oxide layer of 50% Ba and 50% Y, at 3.6×10¹⁴ cations/cm²", "family": "thinner and thicker dipole layers between amorphous silica and largely crystalline hafnia", "design": {"dopant": "Y", "codopant": "Ba", "share": 50, "cations": 4}, "added_cations_1e14_per_cm2": {"Ba": 1.81, "Y": 1.81}, "method": "Learned potentials made this structure. NEP89 quenched the two films, and PET-MAD relaxed them, and then, with every mass set to 25 u, melted the middle of the stack at 5000 K, held it at 3200 K for 4.5 ps, cooled it to 1400 K in 9 ps and then to 100 K, and relaxed it. r²SCAN at 500 eV (PAW, Γ point, dipole correction) then relaxed it for up to 12 steps, towards 0.12 eV/Å. Atoms tagged 0 stayed where the potentials put them, and those tagged 2 moved as one body. The undoped stacks' and crystalline oxides' values were calculated beforehand in the DFT code, with the same PAW files. A threshold shift is the vacuum step of a blank, which is the same stack with a layer of HfO₂, less this stack's. The blank's layer has as many cations as this one. What HSE06 adds to the blank is taken from a blank with eight. No cell was tested for whether bonds still join the silica to the hafnia.", "check_against_measurements": "At this dose the method failed its check. With La, Al and Y, mean shifts from the blank were 0.165 V off, where predicting no shift gives 0.166, though the three came out in the measured order. From the stack with no layer, which wasn't the check's zero, they were 0.05 V off. The measured values were interpolated or scaled from other doses, and the other elements and quantities are unchecked at this one. No measured shift was compared for Ba. Measured with Y alone, in other stacks: −0.14 V for 0.1 nm of its oxide, and −0.22 V for 0.7 nm (Zheng et al., IEEE Transactions on Electron Devices, 2022).", "limits": "There is no silicon channel, gate metal or fixed charge, and the layer was put at the interface by hand. The potentials have no explicit long-range electrostatics. PET-MAD's energies favour large dipoles more than r²SCAN's do, so it probably exaggerates differences between layers. The slab's free faces can set its gap. The melt's height is fixed by an assumed volume for each oxide, which the added thickness mostly repeats.", "note": "This is one small glass. Its step scatters from glass to glass by 0.6 to 1.2 V, depending on the layer, so only the mean of many is a prediction. A state's shares are as the DFT code divides it among the atoms, and another division would give other shares.", "zero_of_the_shifts": "The blank only adds HfO₂ to HfO₂, which should shift nothing, yet its vacuum step lies 0.21 ± 0.05 V from that of the stack with no layer, for an unknown cause. So the zero of these shifts is unsure by about that much, and those from the blank were mostly more negative than the measured ones.", "threshold_shift_of_all_cells_V": {"mean": -0.535, "standard_error": 0.074, "cells": 128, "mean_from_the_stack_with_no_layer": -0.322}, "r2SCAN": {"vacuum_step_hafnia_less_silica_eV": -1.591, "slab_gap_eV": 3.6, "highest_filled_state_shares": {"O": 0.93, "Si": 0.03, "Hf": 0.01, "Y": 0.02, "Ba": 0.01}, "lowest_empty_state_shares": {"O": 0.4, "Si": 0.0, "Hf": 0.6, "Y": 0.0, "Ba": 0.0}, "threshold_shift_V": -0.227, "largest_force_left_eV_per_angstrom": 0.09, "dopants": {"Ba": {"effective_coordination_number": 4.45, "oxygen_bond_angstrom": 2.665, "share_of_its_oxygens_on_Si": 0.4, "share_of_its_oxygens_on_Hf": 0.6}, "Y": {"effective_coordination_number": 4.51, "oxygen_bond_angstrom": 2.201, "share_of_its_oxygens_on_Si": 0.44, "share_of_its_oxygens_on_Hf": 0.56}}, "Si_O_Si_bridges": 44, "oxygens_on_one_Si": 8, "O_O_bonds": 0}, "structure_from_the_learned_potentials": {"cell_angstrom": [10.5, 10.5, 28.0], "elements": "O O O Si O O Si Si O O O O O O Si O O Si Si O O O Si O O Si Si Si Si O O O Si Si O O O O O O O O O Si O Si O O O O O O Si Si Si O Si O Si O Si O O Si O Si Si O O O O O O O Hf Hf O O O Hf O O O Hf O Hf Hf O O O O Hf O Hf O O Hf O Hf O Hf O O Hf O Hf O O O O O O Hf O O O O Hf Hf Hf O O O O O Hf O Hf O O O Hf Hf Hf O O Hf O Hf O O O O O Y O O Ba Ba O O O Y", "tags": "010101000100110001111001111100000010100001110011001100111000000011110011212111122111122221111111211112222122122221112211222111121211211221221121111111111", "positions_angstrom": [[1.491, 1.993, 8.72], [2.119, 4.51, 9.759], [9.067, 2.102, 5.214], [5.106, 10.388, 13.027], [9.126, 8.83, 7.372], [2.601, 7.271, 9.894], [10.117, 4.784, 8.096], [3.852, 3.66, 6.383], [1.049, 8.034, 7.438], [9.897, 7.066, 14.466], [8.272, 7.332, 5.371], [5.706, 0.946, 7.941], [7.263, 2.037, 9.749], [0.417, 10.111, 8.872], [5.2, 6.271, 6.998], [8.322, 10.027, 5.176], [3.523, 3.583, 7.943], [0.982, 0.8, 9.751], [2.572, 5.805, 10.598], [1.255, 5.797, 11.65], [7.408, 7.806, 10.838], [2.605, 4.09, 5.471], [10.39, 8.672, 8.374], [2.285, 0.339, 10.663], [9.126, 6.114, 11.583], [0.168, 2.163, 12.24], [6.411, 9.054, 10.561], [10.308, 5.084, 11.236], [1.323, 4.971, 5.845], [8.034, 4.657, 5.568], [4.728, 7.453, 5.992], [4.507, 6.543, 8.445], [7.152, 0.854, 8.692], [3.943, 8.838, 6.288], [4.0, 9.404, 13.542], [4.949, 4.838, 6.293], [10.062, 4.736, 9.678], [9.481, 3.463, 7.392], [6.614, 1.457, 5.495], [8.233, 0.871, 7.473], [0.058, 4.29, 5.106], [7.165, 9.896, 9.425], [4.329, 1.231, 12.382], [3.886, 7.885, 9.097], [1.112, 4.947, 7.473], [1.286, 8.006, 5.826], [10.417, 1.414, 10.8], [3.609, 2.527, 10.33], [4.82, 10.1, 5.861], [6.773, 6.34, 7.259], [10.118, 3.739, 12.083], [9.899, 7.878, 9.724], [9.26, 3.594, 5.775], [5.319, 1.043, 6.351], [2.631, 3.113, 9.148], [9.521, 8.612, 12.288], [3.016, 1.537, 11.498], [9.29, 6.03, 7.456], [9.034, 8.709, 5.747], [0.013, 8.662, 5.098], [8.076, 6.075, 6.375], [2.578, 8.879, 5.437], [1.52, 6.485, 5.348], [8.101, 0.973, 5.85], [4.941, 8.545, 10.104], [9.799, 8.644, 13.924], [9.008, 7.678, 11.095], [8.472, 9.294, 14.623], [3.565, 8.89, 7.867], [4.25, 2.17, 5.955], [1.097, 8.058, 16.77], [9.953, 1.628, 13.512], [6.912, 5.403, 22.196], [3.774, 3.473, 14.41], [4.2, 5.64, 22.296], [1.951, 8.526, 18.504], [5.978, 0.618, 14.22], [2.271, 1.079, 18.839], [8.59, 7.158, 17.567], [4.316, 1.738, 22.335], [8.224, 0.289, 22.338], [0.694, 9.364, 14.229], [7.807, 4.128, 19.173], [9.195, 8.844, 18.418], [6.168, 9.882, 11.925], [6.981, 7.331, 21.509], [1.418, 3.596, 20.726], [5.278, 7.353, 22.729], [10.498, 3.521, 22.315], [6.952, 1.796, 16.356], [3.111, 5.128, 16.792], [2.454, 3.457, 15.967], [0.492, 9.938, 18.937], [7.421, 10.21, 15.973], [8.169, 1.369, 19.896], [10.496, 5.125, 17.043], [9.574, 9.111, 22.131], [2.602, 6.733, 19.301], [4.008, 5.463, 18.534], [7.315, 9.544, 18.032], [7.433, 2.357, 18.288], [8.04, 8.089, 22.902], [8.327, 6.214, 20.365], [9.19, 5.14, 21.889], [5.707, 1.987, 20.902], [0.215, 1.279, 17.917], [2.73, 2.147, 21.254], [4.91, 5.428, 20.481], [9.25, 2.627, 17.632], [2.346, 5.053, 21.733], [2.995, 0.03, 22.495], [8.499, 9.044, 20.42], [6.402, 3.909, 20.747], [6.643, 3.548, 13.972], [3.203, 9.372, 20.149], [5.727, 9.259, 16.141], [10.273, 6.8, 22.375], [4.189, 8.967, 21.965], [5.303, 8.998, 18.045], [4.011, 1.994, 18.6], [4.647, 3.688, 22.81], [5.508, 0.048, 22.455], [8.035, 3.328, 21.794], [4.076, 2.252, 16.649], [0.089, 7.341, 19.181], [9.351, 5.688, 18.578], [5.478, 3.506, 18.728], [9.401, 1.832, 21.672], [1.847, 2.319, 12.326], [0.222, 0.383, 22.283], [5.169, 7.025, 18.176], [5.49, 2.421, 14.951], [6.844, 0.148, 20.83], [0.767, 6.4, 15.685], [9.382, 10.448, 17.061], [2.893, 7.381, 22.191], [1.703, 0.251, 20.762], [1.253, 4.543, 14.704], [1.31, 6.858, 20.984], [5.814, 8.802, 20.562], [0.249, 1.935, 20.107], [0.066, 5.056, 20.267], [0.852, 8.827, 21.098], [1.176, 2.006, 16.39], [2.899, 5.289, 13.456], [2.472, 6.962, 14.649], [2.782, 3.748, 19.14], [9.194, 3.428, 14.98], [6.332, 3.615, 11.245], [5.466, 0.597, 18.857], [3.372, 9.264, 17.33], [3.853, 5.5, 11.504], [2.592, 9.063, 15.124]]}, "structure_after_r2SCAN": {"cell_angstrom": [10.5, 10.5, 28.0], "elements": "O O O Si O O Si Si O O O O O O Si O O Si Si O O O Si O O Si Si Si Si O O O Si Si O O O O O O O O O Si O Si O O O O O O Si Si Si O Si O Si O Si O O Si O Si Si O O O O O O O Hf Hf O O O Hf O O O Hf O Hf Hf O O O O Hf O Hf O O Hf O Hf O Hf O O Hf O Hf O O O O O O Hf O O O O Hf Hf Hf O O O O O Hf O Hf O O O Hf Hf Hf O O Hf O Hf O O O O O Y O O Ba Ba O O O Y", "tags": "010101000100110001111001111100000010100001110011001100111000000011110011212111122111122221111111211112222122122221112211222111121211211221221121111111111", "positions_angstrom": [[1.491, 1.993, 8.72], [2.129, 4.494, 9.764], [9.067, 2.102, 5.214], [4.988, 10.266, 13.035], [9.126, 8.83, 7.372], [2.604, 7.252, 9.907], [10.117, 4.784, 8.096], [3.852, 3.66, 6.383], [1.049, 8.034, 7.438], [9.825, 6.969, 14.491], [8.272, 7.332, 5.371], [5.706, 0.946, 7.941], [7.254, 2.035, 9.747], [0.409, 10.121, 8.849], [5.2, 6.271, 6.998], [8.322, 10.027, 5.176], [3.523, 3.583, 7.943], [0.956, 0.806, 9.738], [2.554, 5.79, 10.621], [1.207, 5.772, 11.63], [7.421, 7.842, 10.862], [2.605, 4.09, 5.471], [10.39, 8.672, 8.374], [2.24, 0.329, 10.67], [9.092, 6.112, 11.562], [0.135, 2.169, 12.214], [6.402, 9.058, 10.565], [10.258, 5.071, 11.23], [1.323, 4.971, 5.845], [8.034, 4.657, 5.568], [4.728, 7.453, 5.992], [4.507, 6.543, 8.445], [7.152, 0.854, 8.692], [3.943, 8.838, 6.288], [3.871, 9.266, 13.49], [4.949, 4.838, 6.293], [10.059, 4.717, 9.671], [9.481, 3.463, 7.392], [6.614, 1.457, 5.495], [8.233, 0.871, 7.473], [0.058, 4.29, 5.106], [7.154, 9.906, 9.433], [4.24, 1.163, 12.441], [3.878, 7.878, 9.098], [1.112, 4.947, 7.473], [1.286, 8.006, 5.826], [10.387, 1.434, 10.769], [3.618, 2.485, 10.329], [4.82, 10.1, 5.861], [6.773, 6.34, 7.259], [10.062, 3.726, 12.076], [9.907, 7.896, 9.74], [9.26, 3.594, 5.775], [5.319, 1.043, 6.351], [2.638, 3.101, 9.15], [9.542, 8.572, 12.343], [2.978, 1.519, 11.495], [9.29, 6.03, 7.456], [9.034, 8.709, 5.747], [0.013, 8.662, 5.098], [8.076, 6.075, 6.375], [2.578, 8.879, 5.437], [1.52, 6.485, 5.348], [8.101, 0.973, 5.85], [4.946, 8.53, 10.09], [9.735, 8.555, 14.0], [9.016, 7.688, 11.117], [8.361, 9.181, 14.652], [3.565, 8.89, 7.867], [4.25, 2.17, 5.955], [1.035, 7.753, 16.786], [9.97, 1.555, 13.472], [6.499, 5.228, 22.271], [3.624, 3.316, 14.474], [3.787, 5.465, 22.371], [1.693, 8.355, 18.541], [5.831, 0.418, 14.292], [1.914, 0.936, 18.894], [8.086, 7.087, 17.752], [3.903, 1.562, 22.41], [7.811, 0.114, 22.413], [0.616, 9.273, 14.384], [7.46, 3.961, 19.218], [8.837, 8.721, 18.542], [6.093, 9.872, 11.926], [6.568, 7.156, 21.584], [1.005, 3.421, 20.801], [4.865, 7.178, 22.804], [10.085, 3.346, 22.39], [6.703, 1.601, 16.424], [2.625, 4.93, 16.895], [2.24, 3.231, 15.982], [0.207, 9.732, 18.966], [7.201, 10.017, 15.987], [7.776, 1.208, 20.0], [9.978, 5.053, 16.995], [9.161, 8.936, 22.206], [2.217, 6.548, 19.392], [3.596, 5.28, 18.627], [7.003, 9.549, 18.098], [7.161, 2.189, 18.359], [7.627, 7.914, 22.977], [7.914, 6.038, 20.44], [8.777, 4.965, 21.964], [5.294, 1.812, 20.977], [-0.046, 1.088, 17.957], [2.317, 1.972, 21.328], [4.497, 5.252, 20.556], [8.982, 2.431, 17.75], [1.933, 4.878, 21.808], [2.582, -0.146, 22.57], [8.086, 8.869, 20.495], [5.989, 3.734, 20.822], [6.494, 3.311, 14.023], [2.789, 9.2, 20.242], [5.541, 8.962, 16.146], [9.86, 6.625, 22.45], [3.776, 8.792, 22.04], [5.043, 8.814, 18.042], [3.688, 1.804, 18.683], [4.234, 3.513, 22.885], [5.095, -0.127, 22.53], [7.622, 3.152, 21.869], [3.824, 2.052, 16.717], [-0.284, 7.182, 19.207], [8.956, 5.571, 18.628], [5.116, 3.337, 18.824], [8.988, 1.657, 21.747], [1.822, 2.377, 12.278], [-0.191, 0.208, 22.358], [4.739, 6.853, 18.226], [5.31, 2.232, 14.995], [6.431, -0.028, 20.904], [0.609, 6.143, 15.709], [9.116, 10.263, 17.103], [2.48, 7.206, 22.266], [1.29, 0.076, 20.837], [1.044, 4.303, 14.712], [0.897, 6.683, 21.059], [5.402, 8.626, 20.637], [-0.141, 1.73, 20.183], [-0.339, 4.889, 20.321], [0.439, 8.652, 21.173], [0.867, 1.89, 16.432], [2.713, 5.03, 13.425], [2.339, 6.696, 14.62], [2.422, 3.567, 19.252], [9.037, 3.147, 15.077], [6.23, 3.514, 11.303], [5.062, 0.361, 18.98], [3.133, 9.171, 17.4], [3.8, 5.438, 11.557], [2.534, 8.773, 15.138]]}, "run_times": ["melt and quench of 2 cells with the learned potential PET-MAD, 64 runs (153 atoms): 1,870 to 5,090 s each on 4 vCPUs (AMD EPYC, Intel Xeon).", "r²SCAN relaxation, 128 runs (153 atoms): 103 to 1,250 s each on 16 vCPUs (AMD EPYC, Intel Xeon).", "HSE06 single point, 4 runs (153 atoms): 381 to 768 s each on 16 vCPUs (AMD EPYC, Intel Xeon)."]}